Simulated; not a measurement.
{"formula": "Pa3UN7", "space_group": "Cmcm", "property": "Bader charges", "method": {"name": "r²SCAN, with Bader's analysis of the density", "program": "our DFT code", "known_error": "In our tests on over 100 crystals, our DFT code's and VASP's mean charges of an element differed by 0.01 e in the median, and by about 0.3 e at most, in perchlorates, where our DFT code's match a calculation with all the electrons."}, "notes": ["Sites are numbered by element in the order of the structure's list, and are given only where an element's atoms differ by 0.05 e or more.", "A Bader charge is not an oxidation state: in a salt it's usually smaller, and in an alloy it also counts how the atoms share the space.", "Our own script averages the atoms' charges, and gives any maximum of the density on a bond between two like atoms of a non-metal or metalloid to those atoms.", "The values leave out spin–orbit coupling.", "The remaining notes are on the crystal's structure and ground state.", "Few compounds of Pa have been made, so a missing competing phase is likelier than usual.", "In our tests against measurement, r²SCAN bound U₂N₃ too strongly, by 0.12 to 0.15 eV per atom, though it had UN's formation energy right.", "The gap in r²SCAN is typically 20 to 30% too narrow, by our tests.", "With spin–orbit coupling a gap in r²SCAN is usually too narrow, so it needn't be nearer the real one than the gap without."], "structure": {"cell": {"a": 7.607, "b": 10.792, "c": 7.588}, "sites": [["Pa", "4a", 0, 0, 0], ["Pa", "8g", 0.2341, 0.261, 0.25], ["U", "4b", 0, 0.5, 0], ["N", "4c", 0, 0.1341, 0.25], ["N", "4c", 0, 0.4037, 0.25], ["N", "4c", 0, 0.871, 0.25], ["N", "16h", 0.2199, 0.3755, 0.5242]], "relaxed_in": "r²SCAN", "starting_structure": "a calculated one from the Alexandria database"}, "values": {"mean_charges_e": {"Pa": 2.63, "U": 2.54, "N": -1.49}, "charges_of_unlike_sites_e": {"N1": -1.5, "N2": -1.45, "N3": -1.59, "N4": -1.47}, "mean_basin_volumes_Å3": {"Pa": 16.3, "U": 15.4, "N": 13.1}}, "ground_state": {"method": "r²SCAN", "program": "our DFT code", "energy_above_hull_meV_per_atom": 13, "magnetic_order": "none"}, "run_times": {"this_property": ["Our DFT code, r²SCAN single point with Bader charges (22 atoms, 128 k-points): 2.7 min on 4 vCPUs (Intel Xeon)."]}}